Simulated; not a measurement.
{"property": "hyperfine couplings of a paramagnetic defect, as ESR and ENDOR would see them", "host": "β-Ga₂O₃", "formula": "Ga2O3", "defect": "C on a site of O next to Sn on a site of Ga", "symbol": "C_O–Sn_Ga", "charge": 0, "spin_S": "1/2", "lies_on": "site 2 of Ga's 2 kinds (6 O at a mean 2.00 Å in the crystal) and site 3 of O's 3 kinds (3 Ga at a mean 1.87 Å in the crystal)", "method": "Every coupling is calculated by DFT, and not measured, in the plane-wave PAW program VASP 6.6.1 (a patched build), with the tensors as in Szász, Hornos, Marsman and Gali (Phys. Rev. B 88, 075202). Each is under its method's name: the screened hybrid HSE06; DD-PBE0, an unscreened hybrid with a share of 1/ε∞ = 0.265 of exact exchange (with ε∞ from r²SCAN in our DFT code); the meta-GGA r²SCAN; or the GGA PBEsol. With less exact exchange a trapped carrier tends to spread further. The cell has 170 sites, on r²SCAN's lattice from our DFT code, with the Γ point alone, a cutoff of 405 eV and the PAW files C, Ga_d_GW, O and Sn_d_GW. The starting structure and the spin came from an earlier search over sites, shapes and spins, in r²SCAN and HSE06 in our DFT code. HSE06 relaxed it at that spin, aiming at forces under 0.05 eV/Å. Each method was then made self-consistent at that one structure and spin, from HSE06's orbitals. The contact term includes VASP's perturbative term for the core's polarisation at C and O, which VASP finds with a GGA's potential in every method. It leaves out the frozen core's polarisation at Ga and Sn. The calculation is scalar-relativistic, with no spin–orbit coupling, and so has no g shift and no orbital term. It has no vibrations either. Nuclear spins, moments and abundances are from EasySpin's table, after Stone (IAEA INDC(NDS)-0658 and 0650).", "lab_check": "For nuclei other than transition-metal guests' own, the method passed its check against 73 measured couplings of 45 centres: HSE06's median error in a coupling's size was 7%, with 65 within 30%. DD-PBE0's was 7%, r²SCAN's 10% and PBEsol's 19%. HSE06's median error in 16 measured quadrupole couplings' sizes was 8%, and 58 of 71 centres had the point group of their source's model. Signs weren't checked, and many of the measured values were read from abstracts or from others' tables. Another 8 measured centres have no finished calculation.", "known_error": "In tests in HSE06 on a few centres, the largest coupling of the atom with the most spin changed by up to 7% in a cell twice as large (5 centres, in SiC, AlN, Si₃N₄ and HfO₂), by up to 3% with a higher cutoff and finer grids (9 centres), and by under 1% when relaxed further (10). In the first two of those tests, weaker couplings changed by up to 11% and 6%. All of those were at the Γ point. For five more centres in smaller cells of InGaZnO₄, In₂O₃ and ZnO, three of them at a mean-value point, the higher cutoff and finer grids changed none by over 4%. In narrower gaps the spin reaches further, and the errors are larger: for Se⁺ in Si, in PBEsol, 512 sites on a mesh changed the nearest Si's coupling by about 20%, and a weaker one by over a factor of two. Each PAW file was tested on a few small radicals or free ions, against all-electron X2C in PySCF in the same functional, with the coupling's operator by our own code. Each isotope below has VASP's error in a for the worst test with s-like spin, and for the worst with pure p or d spin, whose a comes from polarisation alone, where there was such a test. Those errors are percentages of the all-electron HSE06 value, and a positive one lies on the side away from zero. With p or d spin, much of r²SCAN's and PBEsol's difference from HSE06 in a is this error in the core's treatment, so b and the atoms' spins compare the functionals more fairly. The field gradients weren't tested in that way. Quadrupole couplings of B, Zn, Ga, Ge and In may be somewhat off. Searching 61 defects again, with three times the random moves, found a lower state at 7 of their 183 stable charges (4%).", "definitions": "Couplings are for H = S·A·I, with the state's whole spin S, and include the sign of the isotope's magnetic moment. The isotropic part a is the contact term. The axial part b is half of the dipolar principal value of largest size, so an axial tensor has a + 2b along its axis and a − b across it. At g = 2, 28.0 MHz splits a line by 1 mT. Vzz is the electric field gradient's principal value of largest size, and η is |Vxx − Vyy|/|Vzz|. In the methods other than HSE06, b and Vzz are from the principal values whose axes lie nearest to HSE06's. An atom's spin is the net spin, in electrons, of all the space that is nearer to it than to any other atom, so a vacancy's is shared among its neighbours. The parts by angular momentum are those within its PAW sphere, which misses much of a diffuse orbital and can take in some of a neighbour's. Places are in Å from the defect's middle. They and the axes are in the Cartesian frame of the primitive cell below. A small v is a vacancy.", "notes": ["In the search this charge was never the lowest, at any Fermi level in the gap, so it would be seen only out of equilibrium, as after light or irradiation."], "structure_in_HSE06": {"in_words": "One C lies on a 3-fold site of O, with 2 Ga at 1.87 Å and 1 Sn at 2.01 Å. One Sn lies on a 6-fold site of Ga, with 1 C at 2.01 Å and 5 O at 2.05 to 2.18 Å. Those two atoms are 2.01 Å apart.", "atoms_as_element_x_y_z_spin": ["C -1.00 0.00 -0.15 0.82", "Sn 1.00 0.00 0.15 0.01", "Ga -1.95 -1.57 -0.46 0.01", "Ga -1.95 1.57 -0.46 0.01", "O 2.92 0.00 0.85 0.00", "O 1.45 -1.64 -1.04 0.01", "O 1.45 1.64 -1.04 0.01", "O 0.87 1.59 1.63 0.00", "O 0.87 -1.60 1.63 0.00"]}, "spin_on_all_atoms_by_element": {"HSE06": {"C": 0.82, "Ga": 0.02, "O": 0.15, "Sn": 0.01}, "DD-PBE0": {"C": 0.82, "Ga": 0.02, "O": 0.15, "Sn": 0.01}, "r²SCAN": {"C": 0.82, "Ga": 0.01, "O": 0.16, "Sn": 0.01}, "PBEsol": {"C": 0.77, "Ga": 0.03, "O": 0.2, "Sn": 0.01}}, "isotopes": {"¹¹⁹Sn": {"I": "1/2", "γ/2π_MHz/T": -15.966, "natural_abundance_percent": 8.59, "tests_on_radicals": {"with s-like spin": {"all_electron_a_in_HSE06_MHz": -4108, "VASP's_error_percent": {"HSE06": -2, "r²SCAN": -3, "PBEsol": 4}}, "with pure p spin": {"all_electron_a_in_HSE06_MHz": -1134, "VASP's_error_percent": {"HSE06": -9, "r²SCAN": -22, "PBEsol": 8}}, "VASP's_error_in_b_in_HSE06_percent": 0}}, "¹³C": {"I": "1/2", "γ/2π_MHz/T": 10.708, "natural_abundance_percent": 1.07, "tests_on_radicals": {"with s-like spin": {"all_electron_a_in_HSE06_MHz": 288, "VASP's_error_percent": {"HSE06": 1, "r²SCAN": 9, "PBEsol": 5}}, "with pure p spin": {"all_electron_a_in_HSE06_MHz": 83.2, "VASP's_error_percent": {"HSE06": 5, "r²SCAN": 40, "PBEsol": 19}}, "VASP's_error_in_b_in_HSE06_percent": 3}}, "⁶⁹Ga": {"I": "3/2", "γ/2π_MHz/T": 10.248, "Q_barn": 0.171, "natural_abundance_percent": 60.108, "tests_on_radicals": {"with s-like spin": {"all_electron_a_in_HSE06_MHz": 1783, "VASP's_error_percent": {"HSE06": -1, "r²SCAN": -3, "PBEsol": 0}}, "with pure p spin": {"all_electron_a_in_HSE06_MHz": -310, "VASP's_error_percent": {"HSE06": 22, "r²SCAN": 31, "PBEsol": 5}}, "VASP's_error_in_b_in_HSE06_percent": -2}}, "¹⁷O": {"I": "5/2", "γ/2π_MHz/T": -5.774, "Q_barn": -0.0256, "natural_abundance_percent": 0.038, "tests_on_radicals": {"with s-like spin": {"all_electron_a_in_HSE06_MHz": -275, "VASP's_error_percent": {"HSE06": 3, "r²SCAN": 15, "PBEsol": 6}}, "with pure p spin": {"all_electron_a_in_HSE06_MHz": -58.8, "VASP's_error_percent": {"HSE06": 5, "r²SCAN": 69, "PBEsol": 19}}, "VASP's_error_in_b_in_HSE06_percent": 2}}}, "about_the_shells": "No symmetry was imposed on the runs. The approximate point group has those of the crystal's operations that keep the nearby atoms within 0.07 Å (0.2 Å in a flexible network, if its bonds match), and the main spins and their couplings within 15%, in HSE06 or on a mesh if one was run. Spins and tensors are averaged over it, since the supercell and its k-point often have less symmetry than the defect. Where they split like nuclei by more than that, the group found is too low. A shell is the nuclei of one element that lie about as far from the defect's middle and whose principal values match within about 5% of the largest, by symmetry or by chance. Its values are their mean, and its place, neighbours and axis are those of one of them. Only the defect's own atoms, those with the most spin and the most strongly coupled are given, and none that lies nearly as close to the defect's image in the next cell. The values are for one frozen structure, whose spin can be gathered on fewer atoms than ESR finds. A real centre that hops or tunnels between like distortions shows their average, and one on another of the host's sites may differ.", "approximate_point_group": "Cs", "shells": [{"nucleus": "¹¹⁹Sn", "count": 1, "role": "the defect's own", "place_Å": "1.00 0.00 0.15", "from_the_nearest_atom_with_the_most_spin_Å": 2.01, "neighbours": "1 C at 2.01 Å and 5 O at 2.05 to 2.18 Å", "spin_on_each_atom": {"HSE06": 0.008, "DD-PBE0": 0.008, "r²SCAN": 0.006, "PBEsol": 0.01}, "spin_in_its_sphere_in_HSE06": {"s": -0.014, "d": 0.014, "f": 0.008}, "isotropic_a_MHz": {"HSE06": 697, "DD-PBE0": 701, "r²SCAN": 777, "PBEsol": 650}, "axial_b_MHz": {"HSE06": -21.4, "DD-PBE0": -21.4, "r²SCAN": -21.6, "PBEsol": -20.6}, "principal_values_in_HSE06_MHz": [726, 712, 655], "axis_of_b_in_HSE06": "0.00 0.00 1.00"}, {"nucleus": "¹³C", "count": 1, "role": "the defect's own and the one with the most spin in HSE06", "place_Å": "-1.00 0.00 -0.15", "neighbours": "2 Ga at 1.87 Å and 1 Sn at 2.01 Å", "spin_on_each_atom": {"HSE06": 0.819, "DD-PBE0": 0.821, "r²SCAN": 0.821, "PBEsol": 0.769}, "spin_in_its_sphere_in_HSE06": {"s": 0.026, "p": 0.401}, "isotropic_a_MHz": {"HSE06": 84.5, "DD-PBE0": 85.3, "r²SCAN": 156, "PBEsol": 72.9}, "core's_part_of_a_in_HSE06_MHz": -82.5, "axial_b_MHz": {"HSE06": 70.7, "DD-PBE0": 70.8, "r²SCAN": 72.2, "PBEsol": 66.5}, "principal_values_in_HSE06_MHz": [226, 14.3, 13.1], "axis_of_b_in_HSE06": "-0.21 0.00 0.98"}, {"nucleus": "⁶⁹Ga", "count": 2, "place_Å": "-1.95 -1.57 -0.46", "from_the_nearest_atom_with_the_most_spin_Å": 1.87, "neighbours": "3 O at 1.86 to 1.89 Å and 1 C at 1.87 Å", "spin_on_each_atom": {"HSE06": 0.011, "DD-PBE0": 0.011, "r²SCAN": 0.007, "PBEsol": 0.013}, "spin_in_its_sphere_in_HSE06": {"s": -0.009, "p": -0.004, "d": 0.014}, "isotropic_a_MHz": {"HSE06": -170, "DD-PBE0": -171, "r²SCAN": -183, "PBEsol": -154}, "axial_b_MHz": {"HSE06": 5.71, "DD-PBE0": 5.72, "r²SCAN": 6.05, "PBEsol": 5.56}, "principal_values_in_HSE06_MHz": [-178, -174, -159], "axis_of_b_in_HSE06": "-0.30 -0.14 0.94", "quadrupole_coupling_eQVzz/h_MHz": {"HSE06": -39.2, "DD-PBE0": -39.4, "r²SCAN": -38.5, "PBEsol": -36.9}, "η_in_HSE06": 0.5}, {"nucleus": "¹⁷O", "count": 1, "place_Å": "-1.49 0.00 2.55", "from_the_nearest_atom_with_the_most_spin_Å": 2.75, "neighbours": "3 Ga at 1.84 to 1.96 Å", "spin_on_each_atom": {"HSE06": 0.051, "DD-PBE0": 0.05, "r²SCAN": 0.054, "PBEsol": 0.063}, "spin_in_its_sphere_in_HSE06": {"s": 0.004, "p": 0.035}, "isotropic_a_MHz": {"HSE06": -31.3, "DD-PBE0": -31.4, "r²SCAN": -33.7, "PBEsol": -30.9}, "core's_part_of_a_in_HSE06_MHz": 5.81, "axial_b_MHz": {"HSE06": -7.49, "DD-PBE0": -7.46, "r²SCAN": -8.25, "PBEsol": -9.15}, "principal_values_in_HSE06_MHz": [-46.2, -23.8, -23.7], "axis_of_b_in_HSE06": "-0.24 0.00 0.97", "quadrupole_coupling_eQVzz/h_MHz": {"HSE06": 6.38, "DD-PBE0": 6.38, "r²SCAN": 6.21, "PBEsol": 6.08}, "η_in_HSE06": 0.03}, {"nucleus": "¹⁷O", "count": 1, "place_Å": "-0.12 0.00 -2.97", "from_the_nearest_atom_with_the_most_spin_Å": 2.95, "neighbours": "3 Ga at 1.84 to 1.97 Å", "spin_on_each_atom": {"HSE06": 0.034, "DD-PBE0": 0.034, "r²SCAN": 0.036, "PBEsol": 0.041}, "spin_in_its_sphere_in_HSE06": {"s": 0.002, "p": 0.022}, "isotropic_a_MHz": {"HSE06": -14.7, "DD-PBE0": -14.8, "r²SCAN": -16.1, "PBEsol": -13.6}, "core's_part_of_a_in_HSE06_MHz": 3.79, "axial_b_MHz": {"HSE06": -4.89, "DD-PBE0": -4.88, "r²SCAN": -5.48, "PBEsol": -5.82}, "principal_values_in_HSE06_MHz": [-24.5, -9.87, -9.84], "axis_of_b_in_HSE06": "-0.22 0.00 0.98", "quadrupole_coupling_eQVzz/h_MHz": {"HSE06": 6.57, "DD-PBE0": 6.56, "r²SCAN": 6.4, "PBEsol": 6.37}, "η_in_HSE06": 0.01}, {"nucleus": "¹⁷O", "count": 2, "place_Å": "-2.44 -1.57 -2.25", "from_the_nearest_atom_with_the_most_spin_Å": 2.99, "neighbours": "3 Ga at 1.86 to 1.95 Å", "spin_on_each_atom": {"HSE06": 0.013, "DD-PBE0": 0.013, "r²SCAN": 0.013, "PBEsol": 0.015}, "spin_in_its_sphere_in_HSE06": {"s": 0.001, "p": 0.01}, "isotropic_a_MHz": {"HSE06": -6.22, "DD-PBE0": -6.24, "r²SCAN": -6.31, "PBEsol": -5.77}, "core's_part_of_a_in_HSE06_MHz": 1.66, "axial_b_MHz": {"HSE06": -2.41, "DD-PBE0": -2.39, "r²SCAN": -2.58, "PBEsol": -2.68}, "principal_values_in_HSE06_MHz": [-11.0, -3.89, -3.73], "axis_of_b_in_HSE06": "0.67 0.43 0.60", "quadrupole_coupling_eQVzz/h_MHz": {"HSE06": 4.98, "DD-PBE0": 4.97, "r²SCAN": 4.82, "PBEsol": 4.9}, "η_in_HSE06": 0.24}, {"nucleus": "⁶⁹Ga", "count": 1, "place_Å": "-2.06 0.00 -3.34", "from_the_nearest_atom_with_the_most_spin_Å": 3.36, "neighbours": "6 O at 1.95 to 2.11 Å", "spin_on_each_atom": {"HSE06": 0.0, "DD-PBE0": 0.0, "r²SCAN": -0.001, "PBEsol": 0.0}, "spin_in_its_sphere_in_HSE06": {"p": -0.001}, "isotropic_a_MHz": {"HSE06": -8.08, "DD-PBE0": -8.04, "r²SCAN": -7.67, "PBEsol": -8.06}, "axial_b_MHz": {"HSE06": 0.35, "DD-PBE0": 0.35, "r²SCAN": 0.33, "PBEsol": 0.39}, "principal_values_in_HSE06_MHz": [-8.43, -8.43, -7.39], "axis_of_b_in_HSE06": "0.30 0.00 0.95", "quadrupole_coupling_eQVzz/h_MHz": {"HSE06": 13.3, "DD-PBE0": 13.3, "r²SCAN": 12.8, "PBEsol": 12.9}, "η_in_HSE06": 0.56}, {"nucleus": "¹⁷O", "count": 2, "place_Å": "-3.31 -1.57 0.87", "from_the_nearest_atom_with_the_most_spin_Å": 2.98, "neighbours": "4 Ga at 1.89 to 2.09 Å", "spin_on_each_atom": {"HSE06": 0.007, "DD-PBE0": 0.007, "r²SCAN": 0.007, "PBEsol": 0.008}, "spin_in_its_sphere_in_HSE06": {"s": 0.001, "p": 0.005}, "isotropic_a_MHz": {"HSE06": -4.34, "DD-PBE0": -4.33, "r²SCAN": -4.22, "PBEsol": -4.35}, "core's_part_of_a_in_HSE06_MHz": 0.78, "axial_b_MHz": {"HSE06": -1.4, "DD-PBE0": -1.39, "r²SCAN": -1.44, "PBEsol": -1.47}, "principal_values_in_HSE06_MHz": [-7.13, -3.02, -2.87], "axis_of_b_in_HSE06": "0.86 0.47 -0.21", "quadrupole_coupling_eQVzz/h_MHz": {"HSE06": -1.64, "DD-PBE0": -1.63, "r²SCAN": -1.57, "PBEsol": -1.61}, "η_in_HSE06": 0.46}], "agreement_between_methods": {"about": "Each is against HSE06. The overlap is 1 − Σ|s − s′|/Σ(|s| + |s′|) over all atoms, and is 1 where their spins are the same. The counts and the mean are over the shells above that have a principal value of 5 MHz or more in HSE06, and the mean is of the changes' sizes, in the principal value whose axis lies nearest to that of HSE06's largest. DD-PBE0 has nearly HSE06's share of exact exchange in this host, so their agreement is little test.", "DD-PBE0": {"overlap_of_the_atoms'_spins": 1.0, "shells_with_the_same_sign_of_a": "8 of 8", "same_strongest_shell": true, "mean_change_in_the_largest_principal_value_percent": 0}, "r²SCAN": {"overlap_of_the_atoms'_spins": 0.99, "shells_with_the_same_sign_of_a": "8 of 8", "same_strongest_shell": true, "mean_change_in_the_largest_principal_value_percent": 10}, "PBEsol": {"overlap_of_the_atoms'_spins": 0.95, "shells_with_the_same_sign_of_a": "8 of 8", "same_strongest_shell": true, "mean_change_in_the_largest_principal_value_percent": 5}}, "host_crystal": {"space_group": "C2/m", "primitive_cell_Å": ["0.0000 3.0398 0.0000", "-1.3888 0.0000 5.6410", "6.1283 -1.5199 0.0022"], "supercell_matrix": [[-2, -2, -1], [-4, 1, 0], [1, -1, -2]], "nearest_image_Å": 12.6}, "run_times": ["a rough start in PBEsol or PBEsol+U, an HSE06 relaxation, and the couplings in HSE06 and then in the three other methods, in VASP (170 atoms): 9,128 s on 32 vCPUs (AMD EPYC)."]}